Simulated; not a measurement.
{"formula": "La4GaSiN", "space_group": "Cmcm", "property": "electric field gradients and quadrupole couplings", "method": {"name": "r²SCAN", "program": "dft", "known_error": "In our tests on 74 crystals, 83 quadrupole couplings of various elements lay typically 10% from the measured ones, and within 25% four times in five, though small ones can be far off."}, "notes": ["The gradients are for atoms at rest. Vzz is the tensor's principal value of largest size. A coupling is the size of eQVzz/h, for the isotope's tabulated quadrupole moment Q (Stone, IAEA, INDC(NDS)-0833, 2021). A site's number counts its element's sites in the structure's order."], "caution": "Some of these results are doubtful; see the notes after them.", "structure": {"cell": {"a": 6.909, "b": 16.365, "c": 6.92}, "sites": [["La", "4c", 0, 0.069, 0.25], ["La", "4c", 0, 0.4221, 0.25], ["La", "8d", 0.25, 0.25, 0], ["Ga", "4c", 0, 0.6153, 0.25], ["Si", "4c", 0, 0.8862, 0.25], ["N", "4c", 0, 0.2709, 0.25]], "relaxed_in": "r²SCAN", "starting_structure": "a calculated one from the Alexandria database"}, "values": {"sites": {"La1": {"Vzz_1e21_V_per_m2": 2.49, "asymmetry": 0.72, "isotope": "139La", "quadrupole_coupling_size_MHz": 12.4, "highest_NQR_line_MHz": 2.51}, "La2": {"Vzz_1e21_V_per_m2": -12.7, "asymmetry": 0.1, "isotope": "139La", "quadrupole_coupling_size_MHz": 63.1, "highest_NQR_line_MHz": 13.5}, "La3": {"Vzz_1e21_V_per_m2": -29.3, "asymmetry": 0.15, "isotope": "139La", "quadrupole_coupling_size_MHz": 146, "highest_NQR_line_MHz": 31.2}, "Ga": {"Vzz_1e21_V_per_m2": -0.68, "asymmetry": 0.34, "Vzz_axis": "along b (towards a neighbouring La)", "isotope": "69Ga", "quadrupole_coupling_size_MHz": 2.8, "highest_NQR_line_MHz": 1.42}, "Si": {"Vzz_1e21_V_per_m2": -2.84, "asymmetry": 0.23}, "N": {"Vzz_1e21_V_per_m2": 3.69, "asymmetry": 0.03, "isotope": "14N", "quadrupole_coupling_size_MHz": 1.82, "highest_NQR_line_MHz": 1.38}}}, "ground_state": {"method": "r²SCAN", "program": "dft", "energy_above_hull_meV_per_atom": 76, "magnetic_order": "none"}, "notes_on_the_results": {"notes": ["At Ga, a coarser mesh of k-points changes the gradient by 9%.", "By Löwdin's projections, Ga's p orbital along the axis of Vzz holds 0.81 electrons, and the two across it 0.86 each on average. These counts move charge from anions to cations, so they compare only between sites with like neighbours, and to about 0.03 electron. In our tests an imbalance of under 0.2 electron followed the gradient poorly.", "At La1, La2, La3, Si and N, a coarser mesh of k-points may change the gradient by up to a quarter, or by 0.04 × 10²¹ V/m² where it is small."]}, "run_times": {"this_property": ["r²SCAN single point with electric field gradients, 2 runs (14 atoms): 15 s (216 k-points) and 17 s (480 k-points) on 16 vCPUs.", "r²SCAN single point (14 atoms, 216 k-points): 19 s on 16 vCPUs (Intel Xeon).", "Together these used 14 vCPU-minutes."]}}